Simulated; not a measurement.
{"material": "amorphous La₅₂Al₄₈ oxynitride with 29% N", "nominal_atomic_percent": {"Al": 20.78, "La": 22.51, "N": 16.45, "O": 40.26}, "how_its_cells_were_made": "The learned potential PET-MAD-S 1.6 cooled 6 melts of about 98 atoms (starting temperature 3400 to 4200 K) at 76 to 93 K/ps, with its pressure corrected to DFT's, to 45% of their starting temperature, and then to 300 K in a few ps. VASP, in r²SCAN+rVV10 without spin, then relaxed each glass's atoms and volume at 0 K. Springs kept the hot anions from pairing. So fast a quench leaves more disorder than a real glass has, and the composition may really crystallise or unmix.", "cell": "Number 3 of 6. One cell's values scatter about the glass's.", "atoms_in_the_cell": {"Al": 22, "La": 23, "N": 17, "O": 42}, "structure": {"method": "A learned potential's quench, last relaxed in r²SCAN+rVV10 by our DFT code.", "cubic_cell_side_angstrom": 11.58, "positions_angstrom": {"Al": [[3.42, 1.09, 2.07], [2.56, 0.56, 7.94], [8.65, 7.41, 0.26], [1.15, 3.9, 0.69], [6.22, 6.41, 7.39], [1.38, 5.37, 4.44], [4.28, 4.02, 1.28], [7.26, 0.32, 10.74], [9.5, 1.75, 9.55], [5.44, 6.77, 0.9], [0.9, 2.37, 3.44], [9.67, 9.97, 9.73], [7.95, 7.71, 2.7], [1.79, 3.41, 8.95], [5.43, 11.17, 8.04], [9.98, 2.37, 1.25], [8.74, 5.84, 5.55], [1.63, 10.05, 1.73], [3.54, 5.26, 5.94], [9.05, 7.7, 7.86], [3.79, 2.75, 7.34], [3.64, 3.35, 4.05]], "La": [[2.33, 9.46, 9.98], [6.36, 8.62, 9.89], [3.66, 5.79, 9.95], [10.59, 4.77, 10.05], [9.5, 0.7, 4.19], [7.56, 9.41, 5.88], [3.47, 8.56, 6.45], [10.77, 8.37, 4.21], [7.77, 2.88, 6.58], [10.92, 11.15, 7.32], [5.26, 9.56, 2.53], [10.02, 5.34, 2.25], [7.15, 4.39, 10.5], [0.52, 0.82, 10.92], [4.33, 1.64, 10.28], [2.29, 6.96, 1.81], [5.22, 0.67, 5.11], [0.38, 6.92, 7.54], [8.98, 10.15, 1.21], [11.34, 3.09, 6.57], [5.83, 5.63, 4.11], [1.69, 10.92, 4.54], [6.78, 1.88, 1.91]], "N": [[0.61, 4.66, 8.33], [5.48, 5.0, 0.34], [8.66, 8.85, 10.73], [7.22, 7.92, 7.74], [2.69, 1.87, 3.56], [6.96, 7.75, 1.09], [3.68, 3.61, 8.97], [4.34, 0.99, 7.54], [4.75, 6.57, 6.24], [8.95, 0.08, 10.07], [0.17, 2.67, 1.76], [9.61, 7.76, 1.87], [2.7, 4.82, 0.97], [2.46, 0.28, 9.73], [8.02, 6.33, 3.89], [4.27, 3.54, 5.79], [9.74, 7.25, 6.17]], "O": [[4.89, 0.32, 2.74], [9.8, 10.34, 5.28], [9.46, 4.2, 5.6], [2.29, 0.03, 1.19], [0.17, 1.2, 4.61], [6.75, 2.02, 11.01], [0.19, 10.27, 2.76], [8.62, 3.1, 8.77], [0.64, 3.82, 4.44], [1.1, 8.81, 5.52], [0.03, 5.27, 0.49], [1.76, 10.99, 6.92], [7.23, 5.27, 6.44], [0.53, 6.45, 3.4], [6.7, 11.33, 6.82], [4.98, 9.91, 4.95], [5.02, 3.63, 2.93], [7.23, 1.59, 4.37], [10.02, 2.52, 11.07], [9.31, 0.83, 1.81], [1.88, 5.87, 6.04], [1.55, 8.85, 0.48], [1.32, 3.07, 10.64], [1.97, 2.24, 7.5], [11.47, 10.25, 9.75], [4.17, 2.23, 0.93], [4.55, 9.63, 8.22], [7.6, 9.34, 3.39], [9.53, 9.44, 8.02], [5.85, 5.96, 9.09], [6.91, 11.19, 0.78], [10.05, 6.72, 8.92], [4.66, 7.05, 2.5], [4.38, 7.7, 11.3], [11.09, 1.54, 8.74], [2.41, 7.63, 8.59], [2.84, 9.45, 2.88], [9.56, 1.47, 6.41], [8.69, 3.41, 1.86], [3.09, 5.09, 4.04], [5.97, 11.26, 9.72], [8.79, 5.7, 11.47]]}}, "density": {"method": "The volume that VASP's r²SCAN+rVV10 gave after the learned potential's quench.", "known_error": "It was 4% from the measured density (root mean square) in 45 oxide glasses and dense films.", "g_per_cm3": 5.02}, "thermal_conductivity": {"method": "Calculated by the harmonic theory of Allen and Feldman, in r²SCAN+rVV10 without spin, by our plane-wave PAW DFT code. That relaxed the cell's atoms again at its volume, to 0.003 eV/Å, and found its force constants by perturbation theory, at 500 eV and Γ. They were interpolated to 4×4×4 wavevectors, with the long-ranged forces of the Born charges. A mode's diffusivity sums its couplings to the others by the heat flux, and we gave that sum's delta function a Gaussian's standard deviation of 1 meV, which is four spacings of the lower half of the modes. The modes have Bose–Einstein statistics, and the structure is frozen at every temperature. Anharmonicity, the long free paths of sound waves, any electrons' heat and a film's interfaces are left out.", "known_error": "It usually reads low, and it failed its check on films. For about 55 bulk oxide glasses at room temperature, it gave a median 0.8 of the measured value, and 0.65 to 1.1 for eight in ten. About a quarter of those were measured as diffusivities, which we multiplied by our own heat capacities. For 19 oxide and nitride films the median was 0.8 too, but that range was 0.5 to 1.6, and it predicted the changes between one laboratory's films no better than assuming none. In–Zn and In–Ga–Zn oxides read 0.45 to 0.75, and no oxide of Hf or Zr could be checked. Other temperatures are nearly unchecked, and the cold values can be much lower still, as Si₃N₄'s was at 100 K.", "at_300_k_w_per_m_k": 0.756, "along_x_y_and_z_at_300_k_w_per_m_k": [0.734, 0.75, 0.785], "by_temperature_w_per_m_k": {"100 K": 0.379, "150 K": 0.525, "200 K": 0.63, "250 K": 0.704, "300 K": 0.756, "400 K": 0.821, "500 K": 0.857, "600 K": 0.879}}, "dielectric_response": {"method": "Perturbation theory in r²SCAN+rVV10 by our DFT code, on a shifted 2×2×2 mesh, with the ions' part from the harmonic modes at Γ. One soft mode can dominate that part in a cell.", "known_error": "These weren't themselves checked against measurements. In 356 oxide cells both constants were a median 2% above those of a method in VASP, whose static constant erred by about 25% against measured oxides. That one was 1.6 to 1.8 times too high for five of nine films with much La or Zr, and only 0.4 to 0.6 of the four highest measured constants, those of Nb₂O₅, SrTa₂O₆, LaLuO₃ and a bismuth borate.", "electronic_dielectric_constant": 4.2, "static_dielectric_constant": 19.8, "mean_born_charges_e": {"Al": 2.48, "La": 4.01, "N": -2.72, "O": -2.4}}, "run_times": ["r²SCAN+rVV10 relaxation, perturbation theory with a field and Allen–Feldman sums in our DFT code (104 atoms): 625 s on 16 vCPUs (AMD EPYC)."]}